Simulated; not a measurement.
{"formula": "YSc11", "space_group": "P6/mmm", "property": "magnetic ground state among collinear orders", "method": {"name": "r²SCAN", "program": "dft", "known_error": "On metals with no moment on V to Ni or in an f shell in our tests, it told rightly whether a magnet has a net moment or is an antiferromagnet in 4 of 7, gave moments to 7 of 18 that have no magnetic order, and made weak magnets' moments several times too large. Its competing phases and elements may have used any of our builds. Put on one zero, their energies agreed within 0.13 meV per atom in nine of ten, but about one magnetic run in fifty ended in another state."}, "notes": ["The moments are spins alone, and a site's is that within a sphere whose radius is about 0.4 of its atom's shortest bond.", "A label such as Sc1 counts that element's sites, in the structure's order."], "caution": "Some of these results are doubtful; see the notes after them.", "values": {"magnetic_order": "ferromagnetic", "kind_of_order_is_decided_in_this_method": false, "net_moment_μB_per_formula_unit": 7.83, "magnetisation_T": 0.29, "site_moments_μB": {"Y": 0.26, "Sc1": 0.28, "Sc2": 0.38, "Sc3": 0.46}, "spin_polarisation_at_fermi_level_percent": -42, "list_of_orders": [{"order": "parallel spins", "energy_meV_per_magnetic_atom": 0}, {"order": "spins opposed in 1/6 of the Sc3–Sc3 pairs at 3.24 Å (no moment on Y and 0.3 μB on only 10/11 of the Sc)", "energy_meV_per_magnetic_atom": 1.1}, {"order": "spins opposed in half of the Sc3–Sc3 pairs at 3.24 Å (no moment on Y and 0.2 μB on only 6/11 of the Sc)", "energy_meV_per_magnetic_atom": 8.0}, {"order": "no moments", "energy_meV_per_magnetic_atom": 14.5}]}, "structure": {"cell": {"a": 10.524, "c": 3.241}, "sites": [["Y", "1a", 0, 0, 0], ["Sc", "2c", "1/3", "2/3", 0], ["Sc", "3f", 0.5, 0, 0], ["Sc", "6m", 0.1781, 0.3562, 0.5]], "relaxed_in": "r²SCAN", "starting_structure": "a calculated one from the Alexandria database"}, "ground_state": {"method": "r²SCAN", "program": "dft", "energy_above_hull_meV_per_atom": 65}, "notes_on_the_results": {"notes": ["By their coarse meshes of k-points, the list's energies can be several meV off.", "The polarisation is averaged over about 0.1 eV, and is negative since it favours the minority spin.", "The magnetic order is undecided, since the lowest states are too close to rank with confidence. One of them has opposed spins and no net moment, and the values are for another. DFT often gives a metal weak moments that the real one lacks, so this one's may not be real.", "This is the lowest state found from 18 collinear starts. The list's distances and energies, per Y or Sc atom, are from rougher runs with fewer k-points, on the structure relaxed from parallel spins. With the two compared states relaxed and with the full k-points, the best other state lies 0.8 meV per Y or Sc atom higher."]}}